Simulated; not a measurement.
{"formula": "SrCa4Zn2", "space_group": "P2_1/m", "property": "magnetic ground state among collinear orders", "method": {"name": "r²SCAN", "program": "dft", "known_error": "On metals with no moment on V to Ni or in an f shell in our tests, it told rightly whether a magnet has a net moment or is an antiferromagnet in 4 of 7, gave moments to 7 of 18 that have no magnetic order, and made weak magnets' moments several times too large. Its competing phases and elements may have used any of our builds. Put on one zero, their energies agreed within 0.13 meV per atom in nine of ten, but about one magnetic run in fifty ended in another state."}, "notes": ["The moments are spins alone, and a site's is that within a sphere whose radius is about 0.4 of its atom's shortest bond.", "A label such as Ca3 counts that element's sites, in the structure's order."], "caution": "Some of these results are doubtful; see the notes after them.", "values": {"magnetic_order": "ferromagnetic", "kind_of_order_is_decided_in_this_method": false, "net_moment_μB_per_formula_unit": 0.34, "magnetisation_T": 0.016, "site_moments_μB": {"Ca3": 0.03, "Zn1": 0.11, "Zn2": 0.09}, "spin_polarisation_at_fermi_level_percent": -12, "list_of_orders": [{"order": "parallel spins", "energy_meV_per_magnetic_atom": 0}, {"order": "parallel spins with another filling of the orbitals", "energy_meV_per_magnetic_atom": 6.3}, {"order": "no moments", "energy_meV_per_magnetic_atom": 17.8}]}, "structure": {"cell": {"a": 8.399, "b": 6.88, "c": 9.067, "beta": 112.28}, "sites": [["Sr", "2e", -0.0027, 0.25, 0.1499], ["Ca", "2e", 0.3912, 0.25, 0.02], ["Ca", "2e", 0.6574, 0.25, 0.7331], ["Ca", "4f", 0.2384, 0.5002, 0.5778], ["Zn", "2e", 0.0258, 0.25, 0.7334], ["Zn", "2e", 0.4179, 0.25, 0.3779]], "relaxed_in": "r²SCAN", "starting_structure": "a calculated one from the Alexandria database"}, "ground_state": {"method": "r²SCAN", "program": "dft", "energy_above_hull_meV_per_atom": 50}, "notes_on_the_results": {"notes": ["By their coarse meshes of k-points, the list's energies can be several meV off.", "The polarisation is averaged over about 0.1 eV, and is negative since it favours the minority spin.", "The magnetic order is undecided, since a rougher run with opposed spins, which are slight within the atomic spheres, ended near or below parallel spins and wasn't followed up. The values are for the lowest of the other states. DFT often gives a metal weak moments that the real one lacks, so this one's may not be real.", "No state is clearly lower than this one, of those found from seven collinear starts. The list's distances and energies, per Zn, are from rougher runs with fewer k-points, on the structure relaxed from parallel spins. With the two compared states relaxed and with the full k-points, the best other state lies 14.5 meV per Zn higher. One rougher run, whose opposed spins are slight within the atomic spheres, ended 3.0 meV per Zn above parallel spins, and isn't counted among the other states. So parallel spins may lead by less or not at all."]}}